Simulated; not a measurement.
{"formula": "Zr5Pb3Sn", "space_group": "P6_3/mcm", "property": "relaxed structure and formation energy", "method": {"name": "r²SCAN", "program": "dft", "known_error": "On alloys and other crystals with few anions or none in our tests, it missed measured formation enthalpies by 0.05 eV per atom and volumes by 1.5% on average. Its competing phases and elements may have used any of our builds. Put on one zero, their energies agreed within 0.13 meV per atom in nine of ten, but about one magnetic run in fifty ended in another state."}, "notes": ["A learned potential took the relaxation's first steps, and DFT finished it. No distortion of lower symmetry was looked for, except any that an order of spins or orbitals brings, so the crystal may be unstable against one.", "The values with spin–orbit coupling rest on a further run, with no atom moved. All the others leave it out.", "The hull is built from a list of measured and predicted phases of these elements, in the same method. Most of those were relaxed by a learned potential and then loosely by DFT, which in a few left the potential's cell as it was.", "In our tests the cohesive energies of 22 transition metals missed by 0.4 eV per atom on average, and a compound carries its elements' errors in proportion.", "Without spin–orbit coupling, which lowers free atoms of Tl, Pb, Bi and Po, the cohesive energy is too high.", "The states at the Fermi level are averaged over about 0.1 eV.", "A label such as Zr1 counts that element's sites, in the structure's order.", "The formation energy is relative to ω-Zr (lower in r²SCAN than its usual form), fcc Pb and grey Sn.", "Our list of phases has no other structure of this formula, so none was compared.", "r²SCAN puts grey tin, the reference for Sn, about 0.1 eV per atom too far below white tin, the metal (against the real difference in Mehl et al., arXiv:2010.07168). So a metal's formation energy can be about 0.1 eV too high for each Sn atom, as our fit to measured intermetallics also finds, with a wide scatter. That changes its energy above the hull only where elemental Sn is a competing phase."], "structure": {"cell": {"a": 8.925, "c": 6.017}, "sites": [["Zr", "4d", "1/3", "2/3", 0], ["Zr", "6g", 0.2776, 0, 0.25], ["Pb", "6g", 0.6134, 0, 0.25], ["Sn", "2b", 0, 0, 0]], "relaxed_in": "r²SCAN", "before_relaxation": {"source": "a calculated one from the Materials Project", "space_group": "P6_3/mcm", "cell": {"a": 8.931, "c": 6.014}, "sites": [["Zr", "4d", "1/3", "2/3", 0], ["Zr", "6g", 0.2781, 0, 0.25], ["Pb", "6g", 0.6136, 0, 0.25], ["Sn", "2b", 0, 0, 0]]}}, "values": {"formation_energy_eV_per_atom": -0.457, "energy_above_hull_meV_per_atom": 0, "cohesive_energy_eV_per_atom": 4.92, "band_gap_eV": 0.0, "states_at_fermi_level_per_eV_per_atom": 0.49, "unenhanced_sommerfeld_coefficient_mJ_per_K2_per_mol_of_atoms": 1.16, "density_g_per_cm3": 9.57, "volume_Å3_per_atom": 23.06, "magnetic_order": "none", "formation_energy_with_spin_orbit_eV_per_atom": -0.467, "band_gap_with_spin_orbit_eV": 0.0, "states_at_fermi_level_with_spin_orbit_per_eV_per_atom": 0.5, "dimensions_of_bonding": 3, "is_polar": false, "nearest_neighbours_Å": {"Zr–Sn": 2.9, "Zr–Pb": 3.0, "Zr–Zr": 3.01}, "neighbours": {"Zr1": "8 Zr (2 at 3.01 and 6 at 3.58 Å) and 6 Pb at 3.15 Å", "Zr2": "2 Sn at 2.90 Å, 5 Pb (1 at 3.00, 2 at 3.08 and 2 at 3.16 Å) and 4 Zr at 3.58 Å", "Pb": "9 Zr at 3.00 to 3.16 Å", "Sn": "6 Zr at 2.90 Å and 2 Sn at 3.01 Å"}, "shortest_distances_of_other_pairs_Å": {"Pb–Pb": 3.63, "Pb–Sn": 3.76}, "lowest_mixture_of_other_formulas": [{"formula": "Zr5Pb4", "space_group": "P6_3/mcm", "share_of_atoms": 0.75, "formation_energy_eV_per_atom": -0.385, "structure_is_by_analogy": true}, {"formula": "Zr5Sn4", "space_group": "P6_3/mcm", "share_of_atoms": 0.25, "formation_energy_eV_per_atom": -0.65, "structure_is_from": "the Materials Project"}], "energy_above_that_mixture_meV_per_atom": -6}, "notes_on_the_results": {"notes": ["The relaxed crystal is itself among the listed phases, one from the Materials Project, and the Materials Project or the COD lists a sample in its space group.", "No lower state came from starting with parallel or opposed spins."]}, "run_times": {"relaxation_and_ground_state": ["r²SCAN single point, 7 runs (18 atoms): from 14 s (96 k-points, light settings) to 39 s (96 k-points, spin-polarised, light settings) on 4 vCPUs (AMD EPYC), summing to 3.3 min.", "r²SCAN single point, 4 runs: from 10 s (18 atoms, 96 k-points, spin-polarised, light settings) to 45 s (36 atoms, 48 k-points, spin-polarised, light settings) on 16 vCPUs (AMD EPYC), summing to 99 s.", "r²SCAN relaxation, 2 runs (18 atoms): 15 s (150 k-points, 5 steps) and 22 s (288 k-points, 4 steps) on 16 vCPUs (AMD EPYC).", "r²SCAN single point with band energies (18 atoms, 175 k-points, bands at 78 k-points): 17 s on 16 vCPUs (AMD EPYC).", "r²SCAN single point with density of states (18 atoms, 80 k-points, 640-point k-mesh for the density of states): 12 s on 16 vCPUs (AMD EPYC).", "r²SCAN+SOC single point with density of states (18 atoms, 80 k-points, 640-point k-mesh for the density of states): 42 s on 16 vCPUs (AMD EPYC).", "Together these used 68 vCPU-minutes."]}}